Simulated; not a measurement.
{"formula": "ZnInGaO4", "space_group": "R3m", "property": "point defect", "of": {"defect": "Ir on Zn's site"}, "method": {"name": "DD-RSH-CAM supercell at one k-point, with the atoms relaxed from where r²SCAN left them after a search in PBEsol, and corrected for its size, with r²SCAN's changes of energy in a larger supercell of 175 atoms", "program": "VASP 6.6.1, with our DFT code for the band gap and the permittivities, and pydefect 0.10.1 for the correction", "known_error": "Only four levels of V to Ni in semiconductors were checked, which were 0.5 eV from measured ones on average and up to 1.2; those tests had no larger supercell, no relaxation in the hybrid and no 4d or 5d guest. This method failed a later check on impurities of many sorts, though it would have passed without the cases in Ge. It missed 6 of 24 measured levels, and we allowed at most a fifth. With each missed one put at a band edge, it was off by 19% of the gap on average, and a guess of mid-gap by 28%. That leaves out 82 more, which it hadn't settled or hadn't been run for. Of the 17 in hosts other than Ge it missed 3, and was off by 14%, against that guess's 25%."}, "notes": ["Charges from +3 to −1 were calculated, in a supercell of 63 atoms whose images lie 9.9 Å apart. There, at one mean-value k-point, away from Γ, VASP relaxed 25 defect structures with PBEsol, and then, with r²SCAN, the best at each charge that the defect held. A relaxation stops, often at its first step in the second functional, once it is predicted to gain under 4 meV more in the first or 8 meV in the second, and that gain is counted. One that runs out of steps may have up to 50 meV left. The size correction (after Kumagai and Oba) uses a static permittivity of 9.4 to 13.0 by axis.", "Where Ir has a partly filled d or f shell, its levels are less sure, since its starting structures and spins come from semilocal functionals, and a hybrid too can misplace such a shell.", "In our tests on nine oxides of Zn, Cd or main-group metals, DD-RSH-CAM's gap was always wider than the measured one, by 0.7 eV on average. So this gap may be too wide, and levels may lie nearer one edge or both than is given.", "Spin–orbit coupling is left out, though it is strong in the 5d shell of Ir, so any level or spin that involves that shell is less sure.", "The remaining notes are on the crystal's structure and ground state.", "The gap of an oxide of Zn, Cd, In or tetravalent Sn in r²SCAN is often half the real one."], "caution": "Some of these results are doubtful; see the notes after them.", "values": {"host_band_gap_eV": 4.47, "stable_charges": [3, 2, 1, 0], "further_charges_may_be_stable": true, "transition_levels": [{"charges": "+3/+2", "above_valence_band_eV": 1.93, "below_conduction_band_eV": 2.54}, {"charges": "+2/+1", "above_valence_band_eV": 2.59, "below_conduction_band_eV": 1.88}, {"charges": "+1/0", "above_valence_band_eV": 4.28, "below_conduction_band_eV": 0.19}], "capture_of_a_carrier": {"charge_before": 3, "captures": "electron", "zero_phonon_line_eV": 2.54, "relaxation_energy_eV": 1.24, "mean_phonon_energy_meV": 80, "huang_rhys_factor": 15.5, "classical_barrier_to_nonradiative_capture_eV": 0.34, "emission_peak_if_radiative_eV": 1.29, "emission_width_at_300_K_eV": 0.78}}, "structure": {"cell": {"a": 3.311, "c": 25.764}, "sites": [["Zn", "3a", 0, 0, 0], ["In", "3a", 0, 0, 0.2157], ["Ga", "3a", 0, 0, 0.4316], ["O", "3a", 0, 0, 0.0977], ["O", "3a", 0, 0, 0.3553], ["O", "3a", 0, 0, 0.5074], ["O", "3a", 0, 0, 0.9235]], "relaxed_in": "r²SCAN", "starting_structure": "a calculated one from the Materials Project"}, "ground_state": {"method": "r²SCAN", "program": "our DFT code", "energy_above_hull_meV_per_atom": 22, "magnetic_order": "none"}, "notes_on_the_results": {"notes": ["VASP then relaxed the perfect cell and five of the defect's structures in DD-RSH-CAM, on the same lattice. The perfect cell's atoms moved by up to 0.02 Å, which gained 0.05 eV, and the defect's structures were given the same moves beforehand. The valence-band top is the perfect cell's highest level, moved by r²SCAN's step from its k-point to the true top. The gap of 4.47 eV is DD-RSH-CAM's by our DFT code on r²SCAN's structure, plus the 0.05 eV by which relaxing widened it at the cell's k-point. DD-RSH-CAM's share of exact exchange falls from 100% at short range to 24% at long range, which is the inverse of the crystal's electronic permittivity, and is half way between at 0.3 Å.", "With r²SCAN, VASP also relaxed the states that are stable or nearly so in a larger supercell, of 175 atoms whose images lie 12.8 Å apart, and corrected them likewise. That changed their energies by −0.18 eV at +3, −0.08 eV at +2, −0.03 eV at +1 and −0.04 eV at 0. DD-RSH-CAM wasn't run in that cell, and its energies at those charges are given the same changes. A still larger cell might move a level by up to as much again, either way.", "As the Fermi level rises through the gap, the defect's charge goes from +3 to +2, then +1, then 0. (+3/+2) lies 1.93 eV above the valence-band top and 2.54 eV below the conduction-band bottom. (+2/+1) lies 2.59 eV above the valence-band top and 1.88 eV below the conduction-band bottom. (+1/0) lies 4.28 eV above the valence-band top and 0.19 eV below the conduction-band bottom. No negative state was found to be stable in the gap.", "Counting from the valence-band top, the study from r²SCAN's energies, in HSE06's gap of 3.0 eV, has (+3/+2) at 1.36 eV; (+2/+1) at 2.00 eV; (+1/0) not settled. That puts (+3/+2) 1.65 eV and (+2/+1) 1.01 eV below HSE06's conduction-band bottom.", "At a charge of +1, with two unpaired electrons and 77% of the atoms' spin on one Ir, it has 5 O at 2.02 to 2.14 Å, where Zn had 4 O at 2.00 Å. At a charge of 0, with one unpaired electron and 81% of the atoms' spin on one Ir, it has 5 O at 2.07 to 2.33 Å, where Zn had 4 O at 2.00 Å, and lies 0.3 Å off the site. At a charge of +2, with one unpaired electron and 70% of the atoms' spin on one Ir, it has 5 O at 1.93 to 2.06 Å, where Zn had 4 O at 2.00 Å. At a charge of +3, it has 5 O at 1.84 to 2.08 Å, where Zn had 4 O at 2.00 Å.", "The defect's own relaxation in DD-RSH-CAM gained 0.10 eV at +3, 0.08 eV at +2, 0.05 eV at +1, 0.04 eV at 0 and 0.07 eV at −1.", "At a charge of +3 the defect can capture an electron from the conduction-band bottom, which frees 2.54 eV. The atoms then move, by 2.8 amu^½ Å in mass-weighted distance, and give 1.24 eV to phonons, so the emission peaks at 1.29 eV. Of that relaxation, 0.33 eV is the correction for the cell's size, mostly for the ions' polarisation beyond it. The motion and its forces are only those within the cell. By the forces that set off that motion, the phonons' mean energy is 80 meV, and so the Huang–Rhys factor is 15. That makes the band 0.75 eV wide at half its height in the cold, and 0.78 eV at 300 K. The two states' parabolas cross 0.34 eV up, which is the classical barrier to capture without light. Any error in DD-RSH-CAM's gap passes into these energies. Stiff modes rule the phonons' mean energy, so the Huang–Rhys factor is a lower bound. This isn't the light of a transition within Ir's own d or f shells, which wasn't calculated. This hybrid's light wasn't checked against measurement.", "No charge more positive than +3 was calculated, though it may reach one, so a level may be missing. Each charge's spin was chosen at a k-point that splits degenerate levels, and in PBEsol unless another came close there, so a higher one may be the true one. Only the nearest neighbours are listed, so longer bonds may be left out.", "The functionals r²SCAN, HSE06 and DD-RSH-CAM agree that this defect can turn positive (a donor level), and that it is stable at a charge of +3, +2, +1 and 0. A level counts here however deep it is, and needn't dope the crystal. Further charges may be stable in each. Of the levels that can be compared, (+2/+1) differs most: r²SCAN, HSE06 and DD-RSH-CAM put it 66%, 60% and 58% of the way up their gaps, and differ by 8% of the gap. Levels that aren't settled in r²SCAN or HSE06 are left out of this comparison, and the functionals may differ more on those. These results aren't independent: each hybrid starts from r²SCAN's structures and spins and tries no other charge, and r²SCAN takes HSE06's band edges.", "Across a series of dopants on Zn's site in this crystal, r²SCAN, HSE06 and DD-RSH-CAM mostly agree on the trend of the levels that all three give as values. Among 15 dopants, 74 pairs of those levels have the same charges and lie at least 5% of the gap apart in some functional, and all three put 62 of these pairs in the same order. That leaves out any level that one of them doesn't settle, on which they may agree less. On whether a dopant can turn positive, negative, both or neither anywhere in the gap, they agree for 13 of the 15 whose stable charges all three give."]}, "run_times": {"this_property": ["Our DFT code, r²SCAN DFPT permittivity and Born charges with their ground state (7 atoms, 256 k-points, further k-points of its own for the field's response): 12 s on 16 vCPUs (AMD EPYC).", "Our DFT code, RPA@r²SCAN dielectric matrix at one q-point with its ground state (7 atoms, 16 k-points, 732 empty bands, 150 eV screening cutoff): 9 s on 4 vCPUs (AMD EPYC).", "Our DFT code, DD-RSH-CAM single point (7 atoms, 121 k-points): 15 s on 16 vCPUs (AMD EPYC).", "Our DFT code, DD-RSH-CAM's screened stand-in single point with band energies (7 atoms, 121 k-points, bands at 3 k-points): 36 s on 16 vCPUs (AMD EPYC).", "Our DFT code, r²SCAN single point (7 atoms, 121 k-points): 4 s on 4 vCPUs (AMD EPYC).", "Our DFT code, HSE06 single point with band energies (7 atoms, 121 k-points, bands at 3 k-points): 31 s on 16 vCPUs (AMD EPYC).", "Our DFT code, r²SCAN single point with band energies (7 atoms, 432 k-points, bands at 4 k-points): 5 s on 4 vCPUs (AMD EPYC).", "Our DFT code, r²SCAN DFPT Γ-point phonons, permittivity and Born charges with their ground state (7 atoms, 256 k-points, further k-points of its own for the field's response): 15 s on 16 vCPUs (AMD EPYC).", "pydefect, finite-size charge corrections, 34 runs: 2 to 3 s each on 4 vCPUs, summing to 70 s.", "Its runs, timed or not, include those on the perfect crystal, and the semilocal search for the defect's structures."]}}